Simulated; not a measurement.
{"formula": "Sc(NH3)Cl3", "space_group": "P-1", "property": "relaxed structure and formation energy", "method": {"name": "r²SCAN+rVV10", "program": "dft", "known_error": "On molecular and organic crystals with hydrogen in our tests, none with a Hubbard U, it put 14 formation energies 0.1 eV per atom below their measured enthalpies, and made volumes 5% too small, on average. Its competing phases and elements may have used one too. Put on one zero, their energies agreed within 0.13 meV per atom in nine of ten, but about one magnetic run in fifty ended in another state."}, "notes": ["The hull is built from a list of measured and predicted phases of these elements, in the same method. Most of those were relaxed by a learned potential and then loosely by DFT, which in a few left the potential's cell as it was.", "In our tests the cohesive energies of 22 transition metals missed by 0.4 eV per atom on average, and a compound carries its elements' errors in proportion.", "The formation energy leaves out zero-point energy, which matters with so much hydrogen, and in our tests those of compounds rich in N–H bonds lay 0.06 to 0.19 eV per atom below their measured enthalpies.", "A label such as Sc1 counts that element's sites, in the structure's order.", "Our list of phases has no other structure of this formula, so none was compared.", "The gap in r²SCAN+rVV10 is typically 20 to 30% too narrow, by our tests."], "values": {"formation_energy_eV_per_atom": -1.516, "energy_above_hull_meV_per_atom": 0, "cohesive_energy_eV_per_atom": 4.01, "band_gap_eV": 4.16, "gap_is_direct": false, "least_direct_gap_eV": 4.18, "density_g_per_cm3": 2.11, "volume_Å3_per_atom": 16.55, "magnetic_order": "none", "dimensions_of_bonding": 1, "is_polar": false, "nearest_neighbours_Å": {"N–H": 1.02, "Sc–N": 2.23, "H–Cl": 2.33, "Sc–Cl": 2.39}, "neighbours": {"Sc1 and Sc2": "1 N at 2.23 to 2.24 Å and 5 Cl at 2.39 to 2.56 Å [ScNCl₅ octahedron, angles 84 to 95°]", "N1 and N2": "3 H at 1.02 Å and 1 Sc at 2.23 to 2.24 Å", "H1 and H6": "1 N at 1.02 Å, facing 1 Cl at 2.77 to 2.86 Å (N–H···Cl 131 to 136°)", "H2, H3, H4 and H5": "1 N at 1.02 Å, facing 1 Cl at 2.33 to 2.35 Å (N–H···Cl 173 to 178°)", "Cl1, Cl2, Cl5 and Cl6": "2 Sc at 2.49 to 2.56 Å (95 to 96° apart)", "Cl3 and Cl4": "2 H at 2.33 to 2.35 Å (bonded to other atoms) and 1 Sc at 2.39 Å"}, "shortest_distances_of_other_pairs_Å": {"Sc–Sc": 3.7}, "lowest_mixture_of_other_formulas": [{"formula": "Sc(NH3)2Cl3", "space_group": "P-1", "share_of_atoms": 0.75, "formation_energy_eV_per_atom": -1.178, "structure_is_from": "the Materials Project"}, {"formula": "ScCl3", "space_group": "R-3", "share_of_atoms": 0.25, "formation_energy_eV_per_atom": -2.51, "structure_is_from": "the Materials Project"}], "energy_above_that_mixture_meV_per_atom": -5}, "measured": ["Measured at an unlisted temperature: a = 7.007 Å, b = 9.171 Å, c = 9.215 Å, α = 72.39°, β = 78.19° and γ = 79.81° (Meyer and Klein, Zeitschrift für anorganische und allgemeine Chemie 628, 1447, 2002; COD 1535281). The relaxed volume is 3.4% smaller. In the measured cell, the relaxed fractional coordinates put every atom but H within 0.06 Å of its measured place, and every H within 0.30 Å. A measured place of H is often rough, above all where it was found with X-rays, which hardly see H and put it too near the atom that it is bonded to.", "Measured: volume 17.13 Å³/atom (diffraction)."], "structure": {"cell": {"a": 6.924, "b": 9.06, "c": 9.141, "alpha": 72.44, "beta": 78.03, "gamma": 78.82}, "sites": [["Sc", "2i", 0.0834, 0.1948, 0.4386], ["Sc", "2i", 0.3999, 0.3087, 0.0503], ["N", "2i", 0.2918, 0.2866, 0.5353], ["N", "2i", 0.2982, 0.7983, 0.0425], ["H", "2i", 0.1843, 0.7729, 0.0036], ["H", "2i", 0.2756, 0.4062, 0.4997], ["H", "2i", 0.2674, 0.2569, 0.6541], ["H", "2i", 0.2681, 0.762, 0.1613], ["H", "2i", 0.2842, 0.9177, 0.0134], ["H", "2i", 0.4386, 0.2488, 0.5034], ["Cl", "2i", 0.0889, 0.4212, 0.2019], ["Cl", "2i", 0.1061, 0.955, 0.6633], ["Cl", "2i", 0.2087, 0.6786, 0.434], ["Cl", "2i", 0.2272, 0.1912, 0.9241], ["Cl", "2i", 0.4, 0.08, 0.2863], ["Cl", "2i", 0.4137, 0.5503, 0.8299]], "relaxed_in": "r²SCAN+rVV10", "before_relaxation": {"source": "a measured one from the Crystallography Open Database", "space_group": "P-1", "cell": {"a": 7.007, "b": 9.171, "c": 9.215, "alpha": 72.39, "beta": 78.19, "gamma": 79.81}, "sites": [["Sc", "2i", 0.0836, 0.1952, 0.4389], ["Sc", "2i", 0.4011, 0.3074, 0.0497], ["N", "2i", 0.2901, 0.2884, 0.5347], ["N", "2i", 0.299, 0.7957, 0.0426], ["H", "2i", 0.201, 0.799, 0.005], ["H", "2i", 0.273, 0.377, 0.519], ["H", "2i", 0.279, 0.27, 0.63], ["H", "2i", 0.283, 0.776, 0.128], ["H", "2i", 0.283, 0.889, 0.026], ["H", "2i", 0.413, 0.272, 0.496], ["Cl", "2i", 0.0911, 0.4161, 0.1997], ["Cl", "2i", 0.1057, 0.9554, 0.6601], ["Cl", "2i", 0.2035, 0.6799, 0.4354], ["Cl", "2i", 0.2328, 0.1898, 0.9237], ["Cl", "2i", 0.3986, 0.0843, 0.2876], ["Cl", "2i", 0.4133, 0.5499, 0.8331]]}}, "notes_on_the_results": {"notes": ["DFT reaches this structure both by itself and after a learned potential has taken the relaxation's first steps. No distortion of lower symmetry was looked for, except any that an order of spins or orbitals brings, so the crystal may be unstable against one.", "Through its 1 N and 5 Cl, each Sc shares edges with 2 Sc.", "The strongest bonds, judged by their lengths, form chains, and the shortest contact between those is H–Cl at 2.33 Å. Between atoms other than H it is N–Cl at 3.35 Å.", "The formation energy is relative to hcp Sc (ferromagnetic in r²SCAN+rVV10, unlike the real metal; the moments lower that metal by about 40 meV per Sc atom), N₂ molecules, H₂ molecules and Cl₂ molecules.", "The relaxed crystal is itself among the listed phases, one from the Materials Project, and the Materials Project or the COD lists a sample in its space group.", "No moments survive from a start with parallel spins.", "The band gap is indirect, from Γ to a point near k = (−0.1, 0.13, 0.13). At their nearest, the two edges' k-points lie 0.16 Å⁻¹ apart. The least direct gap lies at a point near k = (−0.01, 0.14, 0.1). Here k is in the reciprocal axes of the conventional cell."]}, "run_times": {"relaxation_and_ground_state": ["The learned potential PET-MAD, first guess at the structure, which DFT may not use (32 atoms): 19 s on 4 vCPUs (AMD EPYC).", "r²SCAN+rVV10 single point, 2 runs (32 atoms, spin-polarised): 14 s (18 k-points) and 14 s (24 k-points) on 16 vCPUs (AMD EPYC).", "r²SCAN+rVV10 relaxation, 3 runs (32 atoms): from 14 s (12 k-points, 7 steps) to 19 s (80 k-points, 2 steps) on 16 vCPUs (AMD EPYC), summing to 51 s.", "r²SCAN+rVV10 single point with band energies, 3 runs (32 atoms, 24 k-points): from 11 s (bands at 30 k-points) to 19 s (bands at 94 k-points) on 16 vCPUs (AMD EPYC), summing to 43 s.", "Together these used 34 vCPU-minutes."]}}